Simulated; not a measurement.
{"formula": "Sm2Zn(SO4)2(TeO3)2", "space_group": "P-1", "property": "phonon spectrum", "method": {"name": "harmonic phonons by finite displacements in r²SCAN", "program": "Our DFT code for the forces and phonopy 4.13 for the interpolation, with our own scripts for the force constants and sums", "known_error": "In our tests of r²SCAN on insulators without moments, the highest optical frequency at Γ, without any longitudinal shift, was typically 1.3% from the measured one (91 crystals) and the entropy at 298 K 1.2% (62), with nine in ten within about 6 and 4%, but one soft polar mode was 30% too low."}, "notes": ["The force constants are from frozen waves at 8 distinct wavevectors, on a superlattice that is at least 10 Å across.", "The LO–TO splitting is from Born charges and ε∞ found by perturbation theory in our DFT code with r²SCAN.", "The optical frequencies at Γ are without the shift of the longitudinal modes.", "The sums over the modes are given whether or not the crystal survives to each temperature, and leave out anharmonicity and thermal expansion.", "The sums also lack the part of the 4f electrons that are held in the core.", "An instability between the calculated wavevectors could be missed, as could a weak one to a uniform strain.", "The Debye temperature is that of a Debye spectrum with the same mean frequency, and can lie far from the usual one, which rests on the sound waves.", "The dispersion's lines are in the reciprocal axes of the conventional cell, and run from Γ up to the wave that doubles the primitive cell. A point with * is interpolated, which is least sure for the lowest branches, and can make a real mode imaginary. At ζ = 0 the longitudinal modes have their shift for that direction.", "Wavevectors q are in the reciprocal axes of the conventional cell.", "Our tests of these vibrations against measurement had no crystal with a partly filled 4f shell in the core.", "The values leave out spin–orbit coupling.", "The remaining notes are on the crystal's structure and ground state.", "Sm is calculated as trivalent, with its 4f electrons held in the core, so their moment and levels are left out. Its PAW file is pslibrary's, regenerated with an added f projector that was set by agreement with VASP.", "Sm's empty 4f level may really lie below the conduction band, and narrow the gap.", "The gap in r²SCAN is usually too narrow, unless a real 4f level lies inside it.", "The ground state's values with spin–orbit coupling are our DFT code's without it, plus the changes that VASP finds in r²SCAN, since our DFT code can't add it with our PAW files that hold 4f electrons in the core."], "structure": {"cell": {"a": 5.314, "b": 7.912, "c": 8.184, "alpha": 64.3, "beta": 73.12, "gamma": 85.99}, "sites": [["Sm", "2i", 0.0834, 0.2507, 0.5168], ["Zn", "1a", 0, 0, 0], ["Te", "2i", 0.4815, 0.7312, 0.1573], ["S", "2i", 0.2312, 0.7521, 0.7529], ["O", "2i", 0.0964, 0.5918, 0.7591], ["O", "2i", 0.1256, 0.774, 0.929], ["O", "2i", 0.1786, 0.9205, 0.5893], ["O", "2i", 0.2497, 0.9241, 0.1628], ["O", "2i", 0.2542, 0.5647, 0.3911], ["O", "2i", 0.2813, 0.1908, 0.7543], ["O", "2i", 0.4835, 0.2707, 0.281]], "relaxed_in": "r²SCAN", "starting_structure": "a calculated one from the Materials Project"}, "values": {"has_imaginary_modes": false, "highest_frequency_cm-1": 1228, "optical_frequencies_at_gamma_cm-1": [61, 85, 89, 98, 98, 113, 119, 129, 134, 142, 144, 148, 159, 166, 168, 172, 174, 183, 192, 193, 196, 208, 213, 222, 227, 242, 250, 260, 280, 310, 359, 370, 404, 409, 420, 430, 454, 467, 482, 482, 585, 594, 597, 599, 630, 642, 654, 655, 693, 704, 764, 774, 987, 1002, 1056, 1081, 1130, 1137, 1157, 1168], "highest_longitudinal_frequency_at_gamma_cm-1": 1228, "frequencies_at_zone_boundary_cm-1": {"q = (0, 1/2, 0)": [22, 43, 57, 67, 80, 89, 91, 106, 108, 119, 125, 129, 137, 139, 157, 161, 167, 171, 178, 179, 183, 190, 194, 197, 206, 209, 230, 235, 237, 251, 262, 314, 316, 349, 389, 402, 404, 421, 428, 457, 471, 482, 483, 592, 593, 599, 600, 641, 646, 654, 664, 701, 718, 761, 779, 996, 1001, 1080, 1081, 1130, 1136, 1154, 1187], "q = (0, 1/2, 1/2)": [37, 47, 54, 80, 84, 89, 89, 109, 109, 123, 125, 133, 134, 145, 147, 150, 161, 172, 175, 181, 182, 188, 193, 209, 212, 221, 227, 234, 235, 246, 267, 285, 314, 360, 371, 405, 406, 419, 435, 449, 480, 481, 493, 585, 595, 600, 604, 632, 642, 657, 662, 695, 706, 774, 781, 987, 1003, 1057, 1084, 1132, 1139, 1152, 1227], "q = (0, 0, 1/2)": [49, 53, 54, 66, 72, 84, 98, 100, 114, 120, 120, 130, 134, 142, 149, 153, 166, 173, 173, 179, 188, 191, 194, 208, 208, 209, 230, 236, 244, 254, 262, 305, 313, 349, 388, 403, 405, 423, 429, 462, 476, 479, 483, 591, 593, 595, 597, 643, 648, 656, 663, 699, 705, 768, 784, 996, 1001, 1074, 1080, 1132, 1138, 1166, 1191], "q = (1/2, 0, 0)": [54, 60, 66, 74, 87, 98, 103, 109, 111, 114, 126, 129, 133, 136, 152, 153, 168, 168, 180, 181, 188, 193, 198, 206, 213, 214, 232, 239, 244, 244, 270, 279, 311, 355, 385, 402, 412, 427, 427, 447, 461, 482, 495, 593, 595, 597, 599, 652, 656, 656, 666, 689, 751, 759, 770, 987, 1000, 1054, 1086, 1144, 1148, 1169, 1186], "q = (1/2, 1/2, 1/2)": [54, 64, 67, 75, 85, 96, 97, 110, 113, 117, 124, 126, 134, 137, 142, 161, 170, 171, 175, 181, 191, 193, 195, 201, 211, 226, 226, 233, 250, 252, 269, 272, 316, 354, 385, 410, 412, 424, 424, 448, 456, 484, 499, 592, 595, 596, 597, 648, 650, 656, 669, 689, 748, 762, 768, 987, 1001, 1054, 1087, 1141, 1147, 1177, 1179], "q = (1/2, 1/2, 0)": [63, 67, 74, 77, 91, 95, 100, 102, 103, 119, 126, 127, 133, 142, 144, 155, 164, 164, 175, 182, 190, 193, 202, 205, 214, 219, 225, 236, 247, 256, 272, 273, 314, 362, 376, 401, 410, 424, 436, 453, 456, 485, 488, 589, 594, 597, 599, 643, 650, 658, 663, 712, 737, 763, 765, 990, 998, 1057, 1077, 1141, 1157, 1171, 1179], "q = (1/2, 0, 1/2)": [65, 66, 70, 78, 81, 91, 93, 102, 107, 116, 123, 124, 130, 146, 147, 162, 166, 172, 174, 181, 186, 190, 195, 212, 218, 220, 233, 238, 248, 256, 264, 271, 313, 365, 378, 408, 411, 415, 433, 445, 462, 482, 498, 590, 594, 598, 599, 645, 652, 656, 661, 715, 738, 760, 769, 989, 999, 1056, 1079, 1147, 1148, 1164, 1194]}, "dispersion_cm-1": {"(ζ, 0, 0)": {"ζ = 0": [0, 0, 0, 61, 85, 89, 98, 98, 113, 119, 129, 134, 142, 144, 148, 161, 166, 172, 174, 176, 183, 193, 193, 202, 213, 213, 222, 239, 248, 260, 279, 287, 310, 359, 371, 409, 410, 428, 430, 454, 478, 481, 488, 588, 594, 597, 599, 638, 642, 655, 659, 704, 735, 765, 774, 987, 1002, 1056, 1081, 1137, 1157, 1168, 1184], "ζ = 1/4*": [34, 38, 61, 81, 84, 90, 94, 102, 114, 117, 128, 130, 134, 140, 148, 158, 165, 169, 175, 183, 186, 189, 197, 201, 210, 220, 226, 240, 253, 254, 264, 284, 312, 357, 377, 403, 411, 426, 430, 453, 465, 482, 494, 590, 595, 597, 600, 641, 654, 657, 658, 696, 744, 761, 773, 987, 1001, 1054, 1085, 1141, 1153, 1167, 1185], "ζ = 1/2": [54, 60, 66, 74, 87, 98, 103, 109, 111, 114, 126, 129, 133, 136, 152, 153, 168, 168, 180, 181, 188, 193, 198, 206, 213, 214, 232, 239, 244, 244, 270, 279, 311, 355, 385, 402, 412, 427, 427, 447, 461, 482, 495, 593, 595, 597, 599, 652, 656, 656, 666, 689, 751, 759, 770, 987, 1000, 1054, 1086, 1144, 1148, 1169, 1186]}, "(0, ζ, 0)": {"ζ = 0": [0, 0, 0, 61, 85, 89, 98, 98, 113, 121, 133, 134, 142, 144, 148, 159, 166, 168, 172, 175, 183, 192, 193, 201, 213, 222, 222, 231, 244, 251, 260, 310, 322, 359, 376, 405, 409, 421, 430, 454, 469, 481, 482, 587, 594, 599, 603, 642, 647, 655, 662, 704, 718, 765, 774, 996, 1002, 1078, 1081, 1130, 1137, 1157, 1183], "ζ = 1/4*": [17, 28, 48, 64, 74, 87, 93, 109, 112, 118, 125, 132, 136, 150, 154, 159, 163, 170, 173, 176, 183, 192, 193, 199, 211, 216, 223, 233, 241, 250, 263, 310, 321, 353, 383, 404, 407, 420, 430, 455, 470, 481, 483, 589, 595, 598, 602, 641, 647, 654, 663, 703, 718, 763, 777, 996, 1002, 1079, 1081, 1130, 1137, 1155, 1185], "ζ = 1/2": [22, 43, 57, 67, 80, 89, 91, 106, 108, 119, 125, 129, 137, 139, 157, 161, 167, 171, 178, 179, 183, 190, 194, 197, 206, 209, 230, 235, 237, 251, 262, 314, 316, 349, 389, 402, 404, 421, 428, 457, 471, 482, 483, 592, 593, 599, 600, 641, 646, 654, 664, 701, 718, 761, 779, 996, 1001, 1080, 1081, 1130, 1136, 1154, 1187]}, "(0, 0, ζ)": {"ζ = 0": [0, 0, 0, 61, 85, 89, 98, 99, 113, 120, 129, 134, 142, 148, 148, 160, 166, 171, 172, 178, 183, 193, 193, 207, 213, 218, 222, 227, 249, 251, 260, 307, 310, 359, 378, 404, 409, 421, 430, 454, 481, 482, 485, 586, 594, 597, 599, 642, 649, 655, 658, 702, 704, 774, 778, 994, 1002, 1072, 1081, 1133, 1137, 1157, 1196], "ζ = 1/4*": [28, 31, 44, 61, 83, 86, 91, 107, 115, 118, 122, 132, 136, 144, 153, 159, 162, 167, 176, 181, 183, 192, 199, 201, 211, 213, 227, 232, 248, 251, 261, 304, 314, 353, 384, 403, 408, 421, 430, 457, 480, 482, 483, 588, 594, 596, 598, 642, 649, 655, 661, 700, 705, 770, 782, 995, 1001, 1073, 1081, 1133, 1138, 1161, 1194], "ζ = 1/2": [49, 53, 54, 66, 72, 84, 98, 100, 114, 120, 120, 130, 134, 142, 149, 153, 166, 173, 173, 179, 188, 191, 194, 208, 208, 209, 230, 236, 244, 254, 262, 305, 313, 349, 388, 403, 405, 423, 429, 462, 476, 479, 483, 591, 593, 595, 597, 643, 648, 656, 663, 699, 705, 768, 784, 996, 1001, 1074, 1080, 1132, 1138, 1166, 1191]}}, "density_of_states": {"bin_width_cm-1": 100, "percent_of_modes": [11, 26, 14, 5, 13, 6, 8, 5, 0, 2, 4, 6, 0]}, "mean_frequency_cm-1": 419, "mean_frequency_by_element_cm-1": {"Sm": 136, "Zn": 176, "Te": 186, "S": 685, "O": 473}, "debye_temperature_of_the_mean_frequency_K": 805, "widest_gap_cm-1": 198, "branch_groups": [{"branches": 33, "range_cm-1": [0, 324], "kinetic_energy_percent": {"O": 52, "Sm": 18, "Te": 16}}, {"branches": 2, "range_cm-1": [348, 389], "kinetic_energy_percent": {"O": 93}}, {"branches": 4, "range_cm-1": [401, 436], "kinetic_energy_percent": {"O": 95}}, {"branches": 4, "range_cm-1": [444, 504], "kinetic_energy_percent": {"O": 95}}, {"branches": 4, "range_cm-1": [585, 605], "kinetic_energy_percent": {"O": 78, "S": 22}}, {"branches": 8, "range_cm-1": [630, 788], "kinetic_energy_percent": {"O": 88}}, {"branches": 2, "range_cm-1": [986, 1003], "kinetic_energy_percent": {"O": 93}}, {"branches": 2, "range_cm-1": [1054, 1095], "kinetic_energy_percent": {"O": 64, "S": 36}}, {"branches": 4, "range_cm-1": [1130, 1228], "kinetic_energy_percent": {"O": 56, "S": 44}}], "zero_point_energy_meV_per_atom": 78.0, "vibrational_free_energy_meV_per_atom": {"50 K": 78, "100 K": 76, "200 K": 65, "298 K": 47, "600 K": -42, "1000 K": -212}, "vibrational_entropy_J_per_K_mol_atoms": {"50 K": 1.9, "100 K": 6.2, "200 K": 14.3, "298 K": 20.7, "600 K": 34.8, "1000 K": 46.6}, "isochoric_heat_capacity_J_per_K_mol_atoms": {"50 K": 3.8, "100 K": 8.8, "200 K": 14.4, "298 K": 17.7, "600 K": 22.2, "1000 K": 23.8}, "isochoric_specific_heat_at_298_K_J_per_g_K": 0.41, "mean_on_site_force_constant_N_per_m": {"Sm": 212, "Zn": 148, "Te": 490, "S": 1230, "O": 299}, "rms_displacement_along_one_axis_at_298_K_Å": {"Sm": 0.084, "Zn": 0.094, "Te": 0.088, "S": 0.089, "O": 0.114}, "rms_displacement_along_one_axis_at_0_K_Å": {"Sm": 0.033, "Zn": 0.043, "Te": 0.035, "S": 0.042, "O": 0.062}, "rms_displacement_by_axis_at_298_K_Å": {"Sm": {"a": 0.087, "b": 0.081, "c": 0.083}, "Zn": {"a": 0.087, "b": 0.105, "c": 0.093}, "Te": {"a": 0.081, "b": 0.09, "c": 0.084}, "S": {"a": 0.098, "b": 0.083, "c": 0.082}, "O": {"a": 0.119, "b": 0.114, "c": 0.109}}}, "ground_state": {"method": "r²SCAN", "program": "our DFT code", "energy_above_hull_meV_per_atom": 0, "magnetic_order_without_4f_moments": "none"}, "notes_on_the_results": {"notes": ["The zone's boundary is listed only where a wave doubles the cell. The softest mode there has 32% of its kinetic energy on Sm, 31% on O, 21% on Te and 10% on S, and moves the atoms mostly along a. O moves furthest."]}, "run_times": {"this_property": ["Our DFT code, r²SCAN single point, 71 runs (21 atoms, 48 k-points): 33 to 44 s each on 4 vCPUs (AMD EPYC), summing to 46 min.", "Our DFT code, r²SCAN single point, 237 runs (42 atoms, 24 k-points): 13 to 32 s each on 16 vCPUs, summing to 79 min.", "Our DFT code, r²SCAN DFPT permittivity and Born charges with their ground state (21 atoms, 45 k-points): 2.3 min on 16 vCPUs (AMD EPYC).", "phonopy, phonon spectrum and thermal properties from given force constants (21 atoms): 9 s on 4 vCPUs (AMD EPYC).", "phonopy, phonon density of states from given force constants (21 atoms): 4 s on 4 vCPUs (AMD EPYC).", "phonopy, phonon dispersion from given force constants (21 atoms): 2 s on 4 vCPUs (AMD EPYC).", "Together these used 25 vCPU-hours."]}}